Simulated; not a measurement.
{"formula": "SnTe", "space_group": "Pnma", "property": "vacancy", "of": {"defect": "Sn vacancy", "charge": 0}, "method": {"name": "r²SCAN+rVV10 supercell, relaxed in a fixed cell", "program": "dft", "known_error": "In 25 pure metals the vacancy's energy was 0.3 eV from the measured one on average and up to 1.1 eV off, and five vacancies other than O's in compounds with a gap were 0.2 to 1.1 eV too low; no alloy or metallic compound was checked, and of magnetic compounds only two oxides, whose O vacancies were 0.3 and 0.9 eV too high."}, "notes": ["It is in a supercell of 64 atoms that repeats every 13.0 Å.", "In the compound the chemical potential of Sn is at most its element's, and wherever it is lower, the vacancy costs less by as much.", "A hybrid might put the form with bonded anions lowest, since a functional without exact exchange favours holes that are spread out. HSE with 34.5% exact exchange and spin–orbit coupling puts the Te–Te pair of CdTe's Cd vacancy 0.52 eV under the tetrahedral form (Kavanagh et al., arXiv:2103.00984).", "This functional tends to spread holes that may really be localised, with a distortion and a deep level, and no starting structure was made to localise a single one.", "Only the neutral defect was calculated, though in a crystal with a gap a charged one may cost less.", "The values leave out spin–orbit coupling."], "caution": "Some of these results are doubtful; see the notes after them.", "structure": {"cell": {"a": 12.256, "b": 4.429, "c": 4.748}, "sites": [["Sn", "4c", 0.12, 0.25, 0.0922], ["Te", "4c", 0.358, 0.25, 0.0112]], "relaxed_in": "r²SCAN+rVV10", "starting_structure": "a calculated one from the Open Quantum Materials Database"}, "values": {"formation_energy_with_its_atom_put_in_its_element_eV": 1.13, "the_same_with_no_atom_moved_eV": 1.27, "element_as": "grey Sn (space group Fd-3m)", "change_of_net_moment_muB": 0.0}, "ground_state": {"method": "r²SCAN+rVV10", "program": "dft", "energy_above_hull_meV_per_atom": 13, "magnetic_order": "none"}, "notes_on_the_results": {"notes": ["Relaxing moves the nearest atoms: 3 Te by between 0.40 Å inwards and 0.06 Å outwards.", "The crystal's gap in r²SCAN+rVV10 is 0.28 eV, and the vacancy leaves 2.0 holes in the valence band or near it. Electrons or holes crowd the band of so small a cell, and an estimate of that, 0.44 eV, has been taken off the energy. Even so, the vacancy's energy can lie 0.5 eV from a lone one's.", "A learned potential (PET-OMat) gave DFT its first guess, and found no other low minimum by pushing the atoms around this vacancy. From the undistorted crystal, DFT reached the same energy. Four further starting structures for DFT had a new bond between two of the vacancy's anions. Those gave no clearly lower form. Also relaxed: the same site from a starting structure with bonded anions, 0.46 eV higher (its largest move is Te's 0.67 Å and its shortest new contact is Te–Te at 3.01 Å).", "The remaining notes are on the crystal's structure and ground state.", "The crystal lies 13 meV per atom above another structure of this formula, a measured one (COD 4031692) in space group Fm-3m.", "In r²SCAN+rVV10, a gap as narrow as this crystal's is often half the real one, or less."]}, "run_times": {"this_property": ["The learned potential PET-OMat, relaxations of a supercell with a vacancy (63 atoms, 1 defect position): 34 s on 16 vCPUs (AMD EPYC).", "r²SCAN+rVV10 relaxation in a fixed cell, 7 runs (9 k-points): from 92 s (63 atoms, 6 steps) to 2.3 min (63 atoms, 8 steps) on 16 vCPUs (AMD EPYC), summing to 13 min.", "r²SCAN+rVV10 single point, 15 runs (63 atoms): from 45 s (9 k-points) to 4.7 min (9 k-points, spin-polarised) on 16 vCPUs (AMD EPYC), summing to 39 min.", "r²SCAN+rVV10 single point, 2 runs (8 atoms): 10 s (72 k-points) and 16 s (216 k-points) on 4 vCPUs (AMD EPYC).", "Together these used 14 vCPU-hours.", "Its runs, timed or not, include those on the perfect crystal, but not any shared ones behind its element's energy."]}}